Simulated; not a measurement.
{"material": "amorphous Ta₂Ti₂O₉ on monolayer MoS₂", "family": "amorphous insulators on monolayer channels", "design": {"channel": "MoS2", "host": "Ta", "guest": "Ti", "share": 0.5, "nitrogen": 0}, "what": "one periodic stack of amorphous Ta₂Ti₂O₉ and monolayer MoS₂, with two interfaces", "formula": "Mo12Ta18Ti18H8O85S24", "method": "A stack is periodic, with one perfect trigonal prismatic sheet of 12 formula units between the two faces of a film of the insulator. The film was melted and quenched alone by the learned potential PET-MAD, with every mass set to 25 u, and four hydrogens on each face, which extra anions balance (two H₂O in an oxide). Restraints kept it within 21 Å, the anions apart, and each hydrogen on an anion near its face. That potential, with D3's dispersion, laid the sheet on the film and set the stack's height. Then r²SCAN+rVV10 relaxed its atoms for up to about eight steps at Γ, and r²SCAN at one other k-point lined up the sheet and the film's middle by the potentials at their atoms. The insulator's edges are medians over 6 cells of the glass alone, which PET-MAD quenched and r²SCAN relaxed. They are from PBE0 with 1/ε∞ of exact exchange, in one snapshot of PET-MAD's zero-point and 300 K vibrations. The sheet is cut from the 2H crystal, as r²SCAN+rVV10 relaxes that. Its edges are the free sheet's in HSE06, each moved as spin–orbit coupling moves r²SCAN's. The code is our DFT code, but for the crystal, the spin–orbit shifts and the glass's ε∞, which are VASP's.", "check_against_measurements": {"summary": "This method failed its check, against 20 barriers for holes by photoemission on MoS₂ and WS₂ of one or more layers. A change of insulator was 1.31 eV off (root mean square), where 0.5 was allowed and predicting no change gives 1.28. The values were 1.0 eV off, and the worst, one each of TiO₂ and ZnO, 2.5 eV. Three changes of channel on silica were 0.95 eV off, against 0.57. Six conduction edges by internal photoemission were from 0.4 eV too low to 1.4 eV too high. These figures are from before hydrogen was tethered to the anions in the melt. The channel's gap, which the barrier for electrons subtracts, is unchecked, as are the density, the permittivity and the bonds.", "properties": {}}, "caveats": ["The barriers rest on the dipoles of the film's faces, which the potential and the assumed amount of hydrogen set, and the standard errors leave that out. The potential feels no long-range field, and nothing keeps a film unpolarised. So a stack's barriers are for the film's middle, between faces whose own can differ by 2 eV. An insulator that is grown on a sheet may meet it quite differently, and its screening of the sheet's gap isn't included.", "A stack has a gap if r²SCAN gives it over 0.3 eV at its one k-point. The others are averaged in, and the mean is unsound if they are the majority.", "By our own rule, a cell is partly crystallised if its cations' strongest Bragg peak is over half a perfect crystal's. Glassy ones have 0.15 to 0.4 of it, and some lie between.", "The hybrid's gaps of these glasses can miss those of real films by about 2 eV either way. Silica's is 9.9 eV against a measured 8.9 (Afanas'ev and Stesmans, 2000).", "The quick quench leaves defects in some films, such as molecules of water, or silicon with under four anions."], "against_photoemission": "This very pair wasn't compared. In the check's TiO₂ on monolayer MoS₂, the barrier for holes is within 0.1 eV of one group's measured value. In the check's TiO₂ on multilayer MoS₂, the barrier for holes is 2.49 eV above one group's measured value. Those two groups' measurements conflict by about 2.5 eV, once the calculated change with thickness is allowed for. This design may miss by another amount.", "this_stack": {"electron_barrier_ev": 0.726, "hole_barrier_ev": 2.336, "r2scan_gap_at_one_k_point_ev": 1.761}, "mean_of_all_stacks": {"electron_barrier_ev": 0.649, "hole_barrier_ev": 2.414, "percent_with_a_gap": 100.0}, "partly_crystallised": false, "strongest_bragg_peak_of_the_cations": 0.295, "closest_pair_across_without_hydrogen": {"atoms": "S–O", "angstrom": 2.97}, "hydrogens_on_no_anion": 0, "oxygens_with_two_or_more_hydrogens": 1, "quench_ps": 13.8, "structure_from_learned_potential": {"lattice_angstrom": [[11.0, 0.0, 0.0], [-5.5, 9.526, 0.0], [0.0, 0.0, 25.335]], "sites_fractional": [["Mo", 0.1661, 0.6627, 0.0478], ["S", 0.8337, 0.3306, 0.9867], ["S", 0.833, 0.3301, 0.1093], ["Mo", 0.3333, 0.9963, 0.0485], ["S", 0.9997, 0.6639, 0.9869], ["S", 0.0007, 0.6628, 0.1097], ["Mo", 0.1672, 0.1628, 0.0493], ["S", 0.835, 0.8301, 0.9873], ["S", 0.8335, 0.8305, 0.1097], ["Mo", 0.3332, 0.4981, 0.0482], ["S", 0.0016, 0.1635, 0.9875], ["S", 0.9995, 0.1639, 0.1096], ["Mo", 0.4997, 0.8296, 0.0471], ["S", 0.1669, 0.4963, 0.9866], ["S", 0.1664, 0.4976, 0.1093], ["Mo", 0.5024, 0.3304, 0.0493], ["S", 0.1663, 0.9956, 0.9879], ["S", 0.1674, 0.9962, 0.1106], ["Mo", 0.6667, 0.6631, 0.0482], ["S", 0.3363, 0.3319, 0.9894], ["S", 0.3351, 0.3325, 0.1102], ["Mo", 0.8336, 0.9966, 0.0481], ["S", 0.5005, 0.6628, 0.986], ["S", 0.4982, 0.6635, 0.1083], ["Mo", 0.6671, 0.1636, 0.0478], ["S", 0.3323, 0.83, 0.9862], ["S", 0.3335, 0.8289, 0.1092], ["Mo", 0.834, 0.4969, 0.0483], ["S", 0.4997, 0.1638, 0.9869], ["S", 0.5017, 0.1627, 0.1099], ["Mo", 0.0008, 0.8295, 0.0489], ["S", 0.667, 0.4962, 0.9871], ["S", 0.6686, 0.4983, 0.1102], ["Mo", 1.0, 0.3305, 0.0481], ["S", 0.6682, 0.9975, 0.9862], ["S", 0.6657, 0.9963, 0.109], ["Ti", 0.5518, 0.1563, 0.8081], ["O", 0.8862, 0.4723, 0.5309], ["Ti", 0.2057, 0.2865, 0.7048], ["Ti", 0.8886, 0.8483, 0.827], ["O", 0.1155, 0.9521, 0.7075], ["O", 0.5187, 0.9817, 0.8321], ["O", 0.3067, 0.6936, 0.6502], ["O", 0.5238, 0.6285, 0.6462], ["O", 0.525, 0.9876, 0.4219], ["Ti", 0.9382, 0.6146, 0.4832], ["Ta", 0.6027, 0.3933, 0.4656], ["O", 0.9716, 0.2151, 0.5866], ["O", 0.0342, 0.5078, 0.8692], ["O", 0.8973, 0.2933, 0.7356], ["O", 0.5125, 0.9205, 0.7264], ["Ta", 0.3829, 0.8236, 0.7956], ["O", 0.4332, 0.953, 0.5316], ["Ti", 0.2343, 0.4898, 0.521], ["O", 0.6523, 0.9035, 0.4962], ["O", 0.6225, 0.62, 0.4698], ["O", 0.0525, 0.3602, 0.4943], ["Ta", 0.489, 0.5883, 0.4115], ["Ti", 0.9204, 0.264, 0.6657], ["O", 0.3836, 0.6851, 0.8388], ["Ti", 0.1268, 0.1877, 0.8363], ["O", 0.8034, 0.6662, 0.8572], ["O", 0.3615, 0.1857, 0.2223], ["Ti", 0.5023, 0.7696, 0.6751], ["O", 0.9717, 0.7538, 0.7746], ["O", 0.9927, 0.2389, 0.8406], ["O", 0.2994, 0.8394, 0.3545], ["O", 0.2476, 0.3661, 0.5641], ["Ta", 0.914, 0.9423, 0.6929], ["O", 0.5489, 0.5658, 0.8176], ["O", 0.8725, 0.3689, 0.6172], ["Ta", 0.572, 0.6665, 0.2806], ["O", 0.0955, 0.3084, 0.389], ["O", 0.5872, 0.3909, 0.5383], ["O", 0.7461, 0.2264, 0.8308], ["O", 0.1353, 0.4059, 0.676], ["O", 0.9041, 0.1949, 0.2712], ["O", 0.9999, 0.7635, 0.3576], ["O", 0.727, 0.8636, 0.6673], ["Ta", 0.8518, 0.8017, 0.3468], ["O", 0.9323, 0.0164, 0.4902], ["O", 0.0777, 0.9743, 0.83], ["O", 0.2459, 0.1987, 0.6468], ["O", 0.8558, 0.9116, 0.7637], ["O", 0.791, 0.6821, 0.2777], ["Ta", 0.5557, 0.0751, 0.678], ["O", 0.8721, 0.7466, 0.6764], ["O", 0.1479, 0.4963, 0.7762], ["Ta", 0.8166, 0.0555, 0.3215], ["O", 0.8134, 0.175, 0.4834], ["O", 0.5925, 0.2241, 0.4604], ["O", 0.6957, 0.5397, 0.7421], ["Ta", 0.3711, 0.5271, 0.7984], ["O", 0.2642, 0.2067, 0.3286], ["Ti", 0.1821, 0.9827, 0.6415], ["O", 0.4585, 0.7329, 0.3034], ["O", 0.3387, 0.5186, 0.4653], ["O", 0.7288, 0.5361, 0.6235], ["O", 0.8226, 0.9351, 0.8692], ["Ti", 0.1753, 0.9077, 0.7854], ["Ta", 0.5965, 0.0516, 0.4877], ["O", 0.8141, 0.8291, 0.4161], ["O", 0.1961, 0.9514, 0.4399], ["O", 0.1525, 0.1685, 0.4473], ["O", 0.352, 0.0511, 0.7849], ["O", 0.2678, 0.6597, 0.5483], ["Ti", 0.8859, 0.2931, 0.5451], ["O", 0.3602, 0.4263, 0.7339], ["O", 0.2003, 0.1595, 0.8971], ["O", 0.0009, 0.5666, 0.6941], ["Ta", 0.983, 0.1937, 0.4453], ["O", 0.8566, 0.4868, 0.7941], ["O", 0.149, 0.2732, 0.2261], ["O", 0.4482, 0.3685, 0.4245], ["O", 0.2693, 0.3764, 0.8423], ["O", 0.464, 0.4723, 0.259], ["O", 0.6285, 0.0182, 0.3216], ["O", 0.7402, 0.7591, 0.5635], ["O", 0.7861, 0.5189, 0.4399], ["O", 0.7335, 0.8605, 0.3], ["O", 0.1609, 0.829, 0.597], ["O", 0.6864, 0.2, 0.553], ["Ta", 0.312, 0.2855, 0.2596], ["O", 0.0173, 0.9819, 0.6192], ["Ti", 0.0985, 0.9953, 0.4871], ["Ti", 0.1549, 0.8053, 0.3968], ["O", 0.3935, 0.6733, 0.7404], ["O", 0.2232, 0.8108, 0.8335], ["Ti", 0.2586, 0.2968, 0.3877], ["O", 0.614, 0.7343, 0.2105], ["O", 0.3662, 0.9986, 0.646], ["O", 0.5983, 0.1881, 0.7397], ["O", 0.2294, 0.7789, 0.7396], ["O", 0.5006, 0.758, 0.4047], ["O", 0.1905, 0.0885, 0.5451], ["O", 0.0915, 0.6589, 0.4446], ["O", 0.949, 0.7894, 0.497], ["Ti", 0.8851, 0.6231, 0.7265], ["Ta", 0.1767, 0.5918, 0.7103], ["Ta", 0.33, 0.8277, 0.5895], ["O", 0.1556, 0.1866, 0.7643], ["O", 0.5765, 0.2499, 0.6434], ["Ti", 0.4784, 0.8755, 0.3579], ["Ti", 0.7065, 0.6909, 0.6302], ["O", 0.6328, 0.6339, 0.3543], ["O", 0.3516, 0.4747, 0.3602], ["Ta", 0.7601, 0.8164, 0.4923], ["Ta", 0.6888, 0.5066, 0.8155], ["Ta", 0.6979, 0.368, 0.5947], ["O", 0.5212, 0.9018, 0.624], ["O", 0.9619, 0.9971, 0.3351], ["O", 0.7388, 0.1225, 0.66], ["O", 0.8401, 0.1092, 0.3928], ["Ta", 0.922, 0.3484, 0.8059], ["O", 0.5703, 0.3215, 0.8389], ["Ti", 0.1313, 0.1866, 0.5895], ["O", 0.9915, 0.1415, 0.6846], ["H", 0.7985, 0.5986, 0.2759], ["H", 0.1165, 0.2358, 0.191], ["H", 0.7039, 0.8091, 0.1993], ["H", 0.998, 0.2366, 0.2549], ["H", 0.7974, 0.0053, 0.8609], ["H", 0.2757, 0.247, 0.9104], ["H", 0.1052, 0.4976, 0.8881], ["H", 0.0816, 0.6052, 0.8565]]}, "structure_after_r2scan": {"lattice_angstrom": [[11.0, 0.0, 0.0], [-5.5, 9.526, 0.0], [0.0, 0.0, 25.335]], "sites_fractional": [["Mo", 0.2063, 0.6732, 0.0354], ["S", 0.8718, 0.3387, 0.9743], ["S", 0.8733, 0.3392, 0.0974], ["Mo", 0.3726, 0.0058, 0.0361], ["S", 0.0392, 0.6744, 0.9744], ["S", 0.0404, 0.6725, 0.0977], ["Mo", 0.2069, 0.1724, 0.0357], ["S", 0.8744, 0.8395, 0.9747], ["S", 0.8711, 0.8388, 0.0976], ["Mo", 0.3733, 0.5068, 0.0348], ["S", 0.0401, 0.1718, 0.9738], ["S", 0.0398, 0.1729, 0.097], ["Mo", 0.5397, 0.8393, 0.0349], ["S", 0.2055, 0.5063, 0.9735], ["S", 0.2067, 0.5062, 0.0966], ["Mo", 0.54, 0.339, 0.0362], ["S", 0.2058, 0.0048, 0.9745], ["S", 0.207, 0.0068, 0.098], ["Mo", 0.7058, 0.6722, 0.0353], ["S", 0.3748, 0.3403, 0.9748], ["S", 0.373, 0.3407, 0.0973], ["Mo", 0.8725, 0.0059, 0.0357], ["S", 0.5406, 0.6731, 0.9728], ["S", 0.5384, 0.672, 0.096], ["Mo", 0.7058, 0.1725, 0.036], ["S", 0.3726, 0.8402, 0.9737], ["S", 0.3734, 0.8388, 0.0971], ["Mo", 0.8733, 0.5062, 0.0359], ["S", 0.5389, 0.1723, 0.9742], ["S", 0.5395, 0.1722, 0.0978], ["Mo", 0.0401, 0.8397, 0.0367], ["S", 0.706, 0.5047, 0.9743], ["S", 0.7065, 0.5065, 0.0975], ["Mo", 0.0394, 0.3392, 0.0353], ["S", 0.7069, 0.0076, 0.974], ["S", 0.7053, 0.005, 0.0973], ["Ti", 0.5434, 0.1498, 0.8127], ["O", 0.8721, 0.4688, 0.5347], ["Ti", 0.1931, 0.2858, 0.7097], ["Ti", 0.8661, 0.8395, 0.8318], ["O", 0.1005, 0.9502, 0.712], ["O", 0.518, 0.9759, 0.8359], ["O", 0.2945, 0.6934, 0.6552], ["O", 0.5106, 0.6249, 0.6519], ["O", 0.512, 0.9838, 0.4265], ["Ti", 0.9251, 0.6118, 0.487], ["Ta", 0.5924, 0.3911, 0.4692], ["O", 0.9628, 0.213, 0.5915], ["O", 0.0273, 0.5066, 0.8704], ["O", 0.8843, 0.2931, 0.7399], ["O", 0.5025, 0.9198, 0.7301], ["Ta", 0.372, 0.8274, 0.7983], ["O", 0.423, 0.9522, 0.5362], ["Ti", 0.2259, 0.491, 0.5245], ["O", 0.6412, 0.9012, 0.5004], ["O", 0.6102, 0.616, 0.474], ["O", 0.0421, 0.358, 0.4993], ["Ta", 0.481, 0.5879, 0.414], ["Ti", 0.9096, 0.2613, 0.671], ["O", 0.3648, 0.6853, 0.8434], ["Ti", 0.1222, 0.1812, 0.8397], ["O", 0.785, 0.6559, 0.8595], ["O", 0.3622, 0.1919, 0.2274], ["Ti", 0.4921, 0.7694, 0.6799], ["O", 0.9608, 0.7518, 0.7794], ["O", 0.9809, 0.2334, 0.8419], ["O", 0.2879, 0.8354, 0.3587], ["O", 0.2403, 0.3672, 0.5672], ["Ta", 0.9017, 0.9394, 0.6974], ["O", 0.5283, 0.556, 0.8222], ["O", 0.8614, 0.3656, 0.6209], ["Ta", 0.5649, 0.671, 0.2819], ["O", 0.0844, 0.3072, 0.3943], ["O", 0.5764, 0.3884, 0.542], ["O", 0.7341, 0.2258, 0.837], ["O", 0.122, 0.4032, 0.6794], ["O", 0.9005, 0.1995, 0.2772], ["O", 0.9884, 0.761, 0.3609], ["O", 0.7135, 0.8611, 0.6721], ["Ta", 0.841, 0.8019, 0.351], ["O", 0.9207, 0.0121, 0.4945], ["O", 0.0547, 0.9664, 0.8392], ["O", 0.2349, 0.2, 0.6516], ["O", 0.8438, 0.9082, 0.7677], ["O", 0.7812, 0.6883, 0.2798], ["Ta", 0.5453, 0.076, 0.682], ["O", 0.8583, 0.744, 0.6812], ["O", 0.1353, 0.4904, 0.7792], ["Ta", 0.8069, 0.0578, 0.3264], ["O", 0.8031, 0.1719, 0.4886], ["O", 0.5853, 0.2232, 0.4639], ["O", 0.6811, 0.5393, 0.7452], ["Ta", 0.3494, 0.5245, 0.8061], ["O", 0.2532, 0.2068, 0.3322], ["Ti", 0.1686, 0.9796, 0.6465], ["O", 0.4495, 0.7348, 0.3054], ["O", 0.3287, 0.5219, 0.4683], ["O", 0.719, 0.5337, 0.6281], ["O", 0.7761, 0.9111, 0.8685], ["Ti", 0.1577, 0.8984, 0.795], ["Ta", 0.5862, 0.0489, 0.4919], ["O", 0.802, 0.8234, 0.4206], ["O", 0.1838, 0.9459, 0.4439], ["O", 0.1395, 0.1628, 0.4504], ["O", 0.3448, 0.0236, 0.7865], ["O", 0.2574, 0.659, 0.5528], ["Ti", 0.8758, 0.2908, 0.55], ["O", 0.342, 0.4258, 0.74], ["O", 0.2623, 0.1696, 0.8756], ["O", 0.9884, 0.5642, 0.6978], ["Ta", 0.9722, 0.1911, 0.4502], ["O", 0.8391, 0.4822, 0.7965], ["O", 0.145, 0.2743, 0.227], ["O", 0.4374, 0.3668, 0.4283], ["O", 0.2452, 0.3807, 0.8512], ["O", 0.4561, 0.4754, 0.2637], ["O", 0.6191, 0.022, 0.3263], ["O", 0.7273, 0.7565, 0.5685], ["O", 0.7753, 0.5174, 0.4428], ["O", 0.7212, 0.8621, 0.3072], ["O", 0.1489, 0.8284, 0.6009], ["O", 0.6752, 0.1979, 0.5572], ["Ta", 0.3058, 0.2876, 0.2629], ["O", 0.007, 0.9831, 0.6239], ["Ti", 0.0865, 0.9912, 0.4907], ["Ti", 0.1421, 0.8002, 0.4005], ["O", 0.3806, 0.6749, 0.7458], ["O", 0.2044, 0.8028, 0.8408], ["Ti", 0.2468, 0.294, 0.3913], ["O", 0.6066, 0.7427, 0.2127], ["O", 0.3542, 0.9966, 0.6506], ["O", 0.5892, 0.188, 0.7441], ["O", 0.2103, 0.7719, 0.7455], ["O", 0.497, 0.7596, 0.4071], ["O", 0.1798, 0.0874, 0.5484], ["O", 0.0771, 0.6529, 0.4482], ["O", 0.9351, 0.7855, 0.5015], ["Ti", 0.872, 0.6172, 0.7323], ["Ta", 0.1645, 0.5895, 0.7142], ["Ta", 0.3185, 0.8272, 0.5941], ["O", 0.1498, 0.1811, 0.77], ["O", 0.565, 0.2488, 0.6472], ["Ti", 0.469, 0.8751, 0.3611], ["Ti", 0.6926, 0.6865, 0.6355], ["O", 0.6214, 0.6316, 0.3565], ["O", 0.3394, 0.4733, 0.3647], ["Ta", 0.7474, 0.8122, 0.4969], ["Ta", 0.6677, 0.4971, 0.8183], ["Ta", 0.6877, 0.3668, 0.5984], ["O", 0.5097, 0.8999, 0.6283], ["O", 0.9515, 0.9974, 0.3398], ["O", 0.7268, 0.1196, 0.6639], ["O", 0.8281, 0.1043, 0.3985], ["Ta", 0.9105, 0.3434, 0.811], ["O", 0.5509, 0.3116, 0.8415], ["Ti", 0.1249, 0.1881, 0.5929], ["O", 0.9798, 0.1406, 0.6922], ["H", 0.7874, 0.6042, 0.2771], ["H", 0.1179, 0.2394, 0.1912], ["H", 0.6901, 0.7724, 0.192], ["H", 0.9902, 0.2371, 0.2582], ["H", 0.7344, 0.9666, 0.8574], ["H", 0.3419, 0.2599, 0.8837], ["H", 0.1008, 0.4978, 0.8886], ["H", 0.0754, 0.6039, 0.857]]}, "definitions": "The barrier for holes is the channel's valence edge less the insulator's, and that for electrons is the insulator's conduction edge less the channel's. By our own rule, the glass's valence edge passes over one filled level for every 20 anions, which in oxides usually puts it 0.2 to 0.7 eV under the highest, and with nitrogen can put it further. Its conduction edge passes over up to as many empty levels that are spread over fewer than ten atoms.", "run_times": ["r²SCAN and HSE06 on the channel in our DFT code, 2 runs (3 to 12 atoms): 8 to 30 s each on 16 vCPUs (AMD EPYC, Intel Xeon).", "melt, quench and vibrations of the glass with PET-MAD, 6 runs (104 atoms): 1,567 to 2,513 s each on 4 vCPUs (AMD EPYC).", "r²SCAN relaxation of the glass in our DFT code, 6 runs (104 atoms): 155 to 322 s each on 16 vCPUs (AMD EPYC, Intel Xeon).", "levels of the glass in our DFT code, once with HSE06 and twice with dielectric-dependent PBE0, 6 runs (104 atoms): 269 to 443 s each on 16 vCPUs (AMD EPYC, Intel Xeon).", "melt and quench of the film with PET-MAD, 16 runs (129 atoms): 1,943 to 2,705 s each on 4 vCPUs (AMD EPYC).", "relaxation of the sheet on the film with PET-MAD and D3, 16 runs (165 atoms): 451 to 727 s each on 4 vCPUs (AMD EPYC).", "r²SCAN+rVV10 relaxation of the stack in our DFT code, 16 runs (165 atoms): 68 to 344 s each on 16 vCPUs (AMD EPYC, Intel Xeon)."]}